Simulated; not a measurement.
{"formula": "PbFeNpO6", "space_group": "P-31c", "property": "relaxed structure and formation energy", "method": {"name": "r²SCAN+U (U = 2.5 eV on Fe and 1 eV on Np)", "program": "dft", "known_error": "On 18 oxides and halides of Np and Pu in our tests, each left out of the fit of its elements' energies, it missed measured formation enthalpies by 0.04 eV per atom on average, but, partly against estimated enthalpies, it put some halides 0.05 to 0.27 too low."}, "notes": ["A learned potential took the relaxation's first steps, and DFT finished it. No distortion of lower symmetry was looked for, except any that an order of spins or orbitals brings, so the crystal may be unstable against one.", "The values with spin–orbit coupling rest on a further run, with no atom moved and the spins started along c. All the others leave it out. Without spin–orbit coupling, the formation energy of a compound of Pb or Bi is probably too low.", "The hull is built from a list of measured and predicted phases of these elements, in the same method. Most of those were relaxed by a learned potential and then loosely by DFT, which in a few left the potential's cell as it was.", "The energies of the metals with a U, and of O₂, F₂ and Cl₂, each have a shift that is fitted to measured formation enthalpies.", "The formation energy is relative to fcc Pb, Fe's fitted energy, Np's fitted energy and O₂'s fitted energy.", "Our list of phases has no other structure of this formula, so none was compared.", "Neptunium has no stable isotope, so this crystal is radioactive.", "Its gap is called direct or indirect in the zone of the magnetic cell, which is twice as large as the crystal's primitive cell and folds its bands.", "The formation energy isn't corrected for spin–orbit coupling.", "In our tests on oxides, the gap in r²SCAN with a U missed measured ones by 0.5 eV on average, and was about as often too wide as too narrow.", "With spin–orbit coupling a gap in r²SCAN+U is usually too narrow, so it needn't be nearer the real one than the gap without.", "r²SCAN+U can choose the wrong magnetic order, or give one to a crystal that really has none."], "caution": "Some of these results are doubtful; see the notes after them.", "values": {"formation_energy_eV_per_atom": -1.98, "energy_above_hull_meV_per_atom": 126, "band_gap_eV": 0.85, "gap_is_direct": false, "least_direct_gap_eV": 0.89, "density_g_per_cm3": 7.41, "volume_Å3_per_atom": 14.84, "magnetic_order": "antiferromagnetic", "kind_of_order_is_decided_in_this_method": true, "net_moment_μB_per_formula_unit": 0.0, "band_gap_with_spin_orbit_eV": 0.65, "dimensions_of_bonding": 3, "is_polar": false, "nearest_neighbours_Å": {"Np–O": 2.02, "Fe–O": 2.03, "Pb–O": 2.54}, "neighbours": {"Pb": "6 O at 2.54 Å [PbO₆ octahedron, angles 86 to 94°]", "Fe": "6 O at 2.03 Å [FeO₆ octahedron, angles 79 to 94°]", "Np": "6 O at 2.02 Å [NpO₆ octahedron, angles 80 to 94°]", "O": "1 Np at 2.02 Å, 1 Fe at 2.03 Å and 1 Pb at 2.54 Å"}, "shortest_distances_of_other_pairs_Å": {"Fe–Np": 3.11}, "lowest_mixture_of_other_formulas": [{"formula": "PbNpO4", "space_group": "Pbcm", "share_of_atoms": 0.667, "formation_energy_eV_per_atom": -2.451, "structure_is_by_analogy": true}, {"formula": "Fe2O3", "space_group": "R-3c", "share_of_atoms": 0.278, "formation_energy_eV_per_atom": -1.703, "structure_is_from": "the Materials Project"}, {"formula": "O2", "share_of_atoms": 0.056}], "energy_above_that_mixture_meV_per_atom": 126}, "structure": {"cell": {"a": 5.389, "c": 10.619}, "sites": [["Pb", "2b", 0, 0, 0], ["Fe", "2c", "1/3", "2/3", 0.25], ["Np", "2d", "2/3", "1/3", 0.25], ["O", "12i", 0.002, 0.3727, 0.6471]], "relaxed_in": "r²SCAN+U (U = 2.5 eV on Fe and 1 eV on Np)", "before_relaxation": {"source": "a calculated one from the Alexandria database", "space_group": "P-31c", "cell": {"a": 5.437, "c": 10.74}, "sites": [["Pb", "2b", 0, 0, 0], ["Fe", "2c", "1/3", "2/3", 0.25], ["Np", "2d", "2/3", "1/3", 0.25], ["O", "12i", 0.0024, 0.3732, 0.6474]]}}, "notes_on_the_results": {"notes": ["Through its 6 O, Pb shares corners with 6 Fe and 6 Np. Through its 6 O, Fe shares edges with 3 Np, and corners with 6 Pb. Through its 6 O, Np shares edges with 3 Fe, and corners with 6 Pb.", "Occupations of the d and f shells' natural orbitals, out of 1 for each spin, with U = 2.5 eV on Fe and 1 eV on Np: Fe, majority 1.00 × 2, 0.99 × 3 and minority 0.27 × 2, 0.10 × 2, 0.08; Np, 0.40, 0.39, 0.37, 0.21, 0.20, 0.19, 0.03 in both spins.", "Spin–orbit coupling changes the gap by at most a third, and on average narrows the direct gaps by under a third of the least one, so the bands are taken not to be inverted by it. Its band edges weren't searched for again with spin–orbit coupling, so its gap with that may be too wide."]}, "run_times": {"relaxation_and_ground_state": ["The learned potential PET-OMat, first guess at the structure, which DFT may not use (18 atoms): 10 s on 4 vCPUs (AMD EPYC).", "r²SCAN+U single point, 14 runs (18 atoms): from 23 s to 7.1 min (both of those: 48 k-points, spin-polarised) on 4 vCPUs, summing to 33 min.", "r²SCAN+U single point, 8 runs (spin-polarised): from 19 s (36 atoms, 50 k-points, light settings) to 2.4 min (36 atoms, 96 k-points) on 16 vCPUs, summing to 7.2 min.", "r²SCAN+U search for the lowest filling of the orbitals, 3 runs (18 atoms, 12 k-points, spin-polarised, light settings): 16 s to 5.0 min each on 4 vCPUs (Intel Xeon), summing to 6.2 min.", "r²SCAN+U relaxation, 4 runs (18 atoms, spin-polarised): from 72 s (75 k-points, 6 steps) to 27 min (196 k-points, 15 steps) on 16 vCPUs (Intel Xeon), summing to 44 min.", "r²SCAN+U single point with band energies, 4 runs (36 atoms, spin-polarised): from 27 s (24 k-points, bands at 16 k-points) to 2.7 min (96 k-points, bands at 94 k-points) on 16 vCPUs, summing to 6.7 min.", "r²SCAN+U+SOC single point with band energies (36 atoms, 24 k-points, bands at 16 k-points): 16 min on 16 vCPUs (Intel Xeon).", "Together these used 22 vCPU-hours."]}}